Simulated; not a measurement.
{"film": "amorphous Ga–Zn oxide (Ga:Zn = 5:1)", "defect": "one H in an oxygen vacancy", "method": "Plane-wave PAW DFT in VASP 6.6.1, with the potentials In_d, Ga_d_GW, Zn, O and H, at 450 eV, in a periodic amorphous cell of about 72 metal atoms, made self-consistent at the one k-point (¼, ¼, ¼). Each run begins with a rough one in PBEsol, which in a charged cell gives a BRMIX warning, as it starts from neutral atoms. Every run is a single point at a structure that r²SCAN relaxed in our DFT code, in a cell that a learned potential had quenched. A defect's structure is a minimum from a search about one site. It needn't be the lowest there, nor its charge the stable one. The cell has one defect for about 100 O, and a uniform background cancels any charge. Its O are matched to the perfect film's by the least movement, which also names any vacant site, and a distance from the defect is from the nearest of that site and its H. r²SCAN and LAK are meta-GGAs, and HSE06 is a screened hybrid. A shift is a core electron's binding energy, as XPS sees it, less its element's mean in the perfect cell. An initial-state shift has no hole, and is that of the depth of r²SCAN's 1s level, for the metals too. A shift with the hole comes from the cost in total energy of taking an electron from one atom's O 1s, In 3d, Ga 2p or Zn 2p shell and out of the cell, while the valence electrons relax, without spin, and the atoms and the other core electrons are held. That cost less the 1s level's depth is set against its mean over eight O, or two atoms of that metal, drawn at random from the perfect cell, and the difference is added to the initial-state shift. A defect's cell is aligned with the perfect one on the levels of the half of the atoms that lie furthest from the defect. The atoms described are any hydroxyl's O, the nearest metal to any H on metal and, where electrons are trapped, the nearby metal or pair of metals whose spheres gain most s electrons in r²SCAN. Beside an H, those must also match the metals that hold the electrons in our DFT code. If that leaves no O or no metal, the most changed one is added, which is that within 4 Å whose 1s level the defect moves most, up or down. In, Ga and Zn count as bonded to O within 2.65, 2.35 and 2.5 Å, and to H within 2.45, 2.2 and 2.25, and H to O within 1.3.", "film's_making": "The film is modelled by 8 cubic, periodic and stoichiometric cells of 174 atoms, with no surface and no hydrogen of their own. A learned potential cooled each from a melt, at 10 K/ps from 1,900 to 700 K, at no pressure. r²SCAN relaxed the cells to zero pressure, though a cube keeps a shear stress of about 1 GPa, and aged them: it put a vacancy (neutral, and +2) or a proton at each O, or a hydride beside each metal atom, relaxed, undid that and relaxed again, and kept any form that was over 0.04 eV lower with no O–O or metal–metal bond. A wider search can still find lower ones. A sputtered or ALD film isn't made so, and its structure may differ.", "known_errors": "An initial-state shift can have the wrong sign beside a defect: in our first 450 or so defects, r²SCAN's hole added 0.4 to 1.0 eV at a hydroxyl, and took 0.3 to 1.0 eV from a metal with trapped electrons, 0.2 ± 0.1 from a hydride's metal and 0.1 ± 0.2 from an O beside a vacancy. Beside a charged defect that was alone, with no free carriers, the shifts would be roughly 0.2 eV higher for each positive charge and lower for each negative one, which can be 100% of them, and that isn't added. The few drawn atoms leave the zero of the shifts with a hole unsure by about 0.04 eV, or 8% of a shift of 0.5 eV. In five defects' cells, a cutoff of 600 eV or four k-points moved r²SCAN's shifts by at most 0.01 eV, or 2% of their mean size. Between gases, such shifts were within about 5% of those of PySCF with all electrons, though each metal had only two or three gases. No larger cell was tried, and no second code has repeated a film.", "lab_check": "Against hydroxyls' measured O 1s shifts in eight crystalline hydroxides and oxyhydroxides, r²SCAN's were 14% (0.16 eV) off on average, mostly too small, which passes our bar of 25%. LAK's and HSE06's were 12% off. In amorphous InGaZnO₄, ZnGa₂O₄ and ZnAl₂O₄, seven separations of O 1s from a metal's line, less the same in that metal's own oxide, were 92% (0.23 eV) off in r²SCAN, which misses that bar, though the sources themselves scatter by 0.1 to 0.3 eV. The shifts of metal–metal bonds in GaSe and InSe had the right sign and were 33% too small, but are too few for a test. No shift at a vacancy or a hydride was checked.", "series": "XPS shifts: single H atoms in oxygen vacancies in amorphous Ga–Zn oxide (Ga:Zn = 5:1)", "cell": {"name": "cell 3, site 162", "atoms_with_no_defect": "Ga60 Zn12 O102", "side_Å": 12.83, "film's_density_g/cm³": 5.2}, "charge": "−1", "hydrogen_is": "H on metal", "metals_about_the_vacant_site_in_the_perfect_film": "Ga3", "atoms_within_4_Å_of_the_defect_or_described_below,_by_their_numbers_in_this_cell,_xyz_in_Å": "the vacant site: -0.56 -0.08 -0.16; H 173: 0.00 0.00 0.00; Ga 16: 0.56 1.08 0.96; Ga 23: -1.02 -1.94 -0.07; Ga 57: -2.71 -0.68 -1.18; O 126: -2.66 1.19 -0.70; O 96: 0.69 -2.35 -0.76; O 161: 0.71 2.36 -0.88; Zn 66: 1.88 -1.09 -1.52; O 165: 0.58 0.01 2.59; O 122: -1.24 -2.20 1.74; Ga 2: -2.52 1.76 1.01; O 75: -0.84 2.31 1.63; O 104: 2.96 -0.46 0.04; O 77: -1.22 1.15 -2.85; Ga 0: 0.49 1.77 -2.58; O 113: -2.64 0.36 2.22; O 162: 1.95 2.26 1.34; O 102: 1.74 0.35 -2.82; Zn 71: -0.64 -1.42 3.36; O 91: -2.77 -0.94 -3.06; Ga 56: -2.65 2.31 -2.20; O 148: -4.22 -1.09 -0.21; Ga 52: -3.96 -0.80 1.55; O 159: -1.09 -3.99 0.00", "about_this_form": ["Its H is bonded as at charge +1, and metals nearby trap the two further electrons. Except in Ga-rich films with no In, such forms nearly always lie over their site's form at +1 in HSE06, even with the Fermi level at the conduction edge.", "The film doesn't go back once this defect is undone, so its changes include a lasting rearrangement."], "atoms": [{"line": "O 1s of atom 148", "is": "the most changed O within 4 Å", "neighbours_(and_how_many_O_each_metal_has)": "Ga at 1.80 Å (4 O), Ga at 1.84 Å (3 O)", "from_the_defect_Å": 3.79, "in_the_perfect_film": "Ga at 1.90 Å (5 O), Ga at 1.93 Å (5 O), Ga at 1.96 Å (5 O)", "moved_from_there_Å": 1.41, "initial-state_shift_in_r²SCAN_eV": -1.39, "of_which_the_change_from_the_perfect_film_eV": -0.9, "shift_with_the_hole_eV": {"r²SCAN": -1.6, "LAK": -1.59, "HSE06": -1.65}}, {"line": "Ga 2p of atom 16", "is": "the nearest metal to an H on metal", "neighbours": "O at 1.86, 1.95, 1.98 and 2.25 Å; H at 1.55 Å; nearest metal Ga at 3.02 Å", "from_the_defect_Å": 1.55, "in_the_perfect_film": "O at 1.87, 1.89, 1.95, 1.96 and 2.05 Å; nearest metal Ga at 2.98 Å", "moved_from_there_Å": 0.13, "initial-state_shift_in_r²SCAN_eV": 0.01, "of_which_the_change_from_the_perfect_film_eV": 0.03, "shift_with_the_hole_eV": {"r²SCAN": -0.18, "LAK": -0.16, "HSE06": -0.2}}, {"line": "Ga 2p of atom 23", "is": "a metal with a share of the trapped electrons", "neighbours": "O at 1.84, 1.89 and 2.04 Å; H at 2.20 Å; nearest metal Ga at 2.39 Å", "from_the_defect_Å": 1.92, "in_the_perfect_film": "O at 1.88, 1.91, 1.95, 1.96 and 1.98 Å; nearest metal Ga at 2.71 Å", "moved_from_there_Å": 0.41, "s_electrons_gained_in_r²SCAN": 0.16, "initial-state_shift_in_r²SCAN_eV": -0.47, "of_which_the_change_from_the_perfect_film_eV": -0.32, "shift_with_the_hole_eV": {"r²SCAN": -0.88, "LAK": -0.93, "HSE06": -0.94}}, {"line": "Ga 2p of atom 57", "is": "a metal with a share of the trapped electrons", "neighbours": "O at 1.84, 1.89 and 1.93 Å; nearest metal Ga at 2.39 Å", "from_the_defect_Å": 2.46, "in_the_perfect_film": "O at 1.86, 1.87, 1.90, 1.93 and 2.04 Å; nearest metal Ga at 2.71 Å", "moved_from_there_Å": 0.9, "s_electrons_gained_in_r²SCAN": 0.1, "initial-state_shift_in_r²SCAN_eV": -0.56, "of_which_the_change_from_the_perfect_film_eV": -0.31, "shift_with_the_hole_eV": {"r²SCAN": -0.91, "LAK": -0.97, "HSE06": -0.98}}], "other_atoms_within_4_Å": {"columns": "the atom (and its neighbours), its distance from the defect in Å, its initial-state shift in r²SCAN, and the change in that from the perfect film, in eV", "rows": ["O 126 (Ga3) 2.52 -0.04 -0.25", "O 96 (Ga2Zn) 2.56 -0.42 -0.14", "O 161 (Ga3) 2.61 -0.85 -0.35", "Zn 66 (4 O) 2.65 0.04 -0.03", "O 165 (Ga2Zn) 2.66 -0.37 -0.10", "O 122 (Ga2Zn) 2.92 -0.76 -0.12", "Ga 2 (4 O) 2.93 0.04 -0.12", "O 75 (Ga3Zn) 2.95 0.93 0.19", "O 104 (Ga2Zn) 2.99 0.45 -0.03", "O 77 (Ga3, was Ga4) 3.03 -0.44 -0.77", "Ga 0 (4 O) 3.17 -0.50 -0.32", "O 113 (Ga2Zn, was Ga3Zn) 3.19 -0.26 -0.10", "O 162 (Ga3) 3.27 -0.12 0.23", "O 102 (Ga2Zn) 3.33 0.24 -0.11", "Zn 71 (4 O) 3.71 -0.11 -0.01", "O 91 (Ga2Zn) 3.74 -0.38 -0.18", "Ga 56 (5 O) 3.78 -0.49 -0.14", "Ga 52 (4 O, was 5 O) 3.87 -0.48 -0.42", "O 159 (Ga4, was Ga3) 3.95 -0.28 -0.28"]}, "initial-state_shifts_in_r²SCAN_of_the_cell's_101_O": {"mean_change_from_the_perfect_film_of_the_14_within_4_Å_eV": -0.21, "greatest_eV": {"here": 1.04, "at_the_same_sites_in_the_perfect_film": 0.97}, "number_over_+0.8_eV": {"here": 5, "at_the_same_sites_in_the_perfect_film": 2}}, "rough_addition_to_the_shifts_beside_the_defect_if_it_were_alone,_with_no_background_or_free_carriers,_as_a_point_charge_in_the_film's_calculated_static_permittivity_eV": -0.24, "mean_seconds_for_one_hole_on_16_vCPUs,_with_the_last_two_starting_from_r²SCAN's_orbitals": {"the start in PBEsol": 230, "r²SCAN": 327, "LAK": 300, "HSE06": 2437}, "run_times": ["r²SCAN ground state, with core levels and field gradients, in VASP, 2 runs (174 atoms): 631 to 633 s each on 16 vCPUs (Intel Xeon).", "single points with a core hole in r²SCAN, then LAK, then HSE06, in VASP, 4 runs (174 atoms): 2,580 to 3,765 s each on 16 vCPUs (AMD EPYC, Intel Xeon).", "LAK ground state, with core levels and field gradients, in VASP (174 atoms): 737 s on 16 vCPUs (Intel Xeon).", "HSE06 ground state, with core levels and field gradients, in VASP (174 atoms): 3,423 s on 16 vCPUs (AMD EPYC)."]}